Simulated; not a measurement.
{"formula": "Y4RuSb", "space_group": "C2/c", "property": "Mössbauer parameters", "of": {"nucleus": "121Sb"}, "method": {"name": "r²SCAN", "program": "dft", "known_error": "In our tests its isomer shifts missed 16 measured ones by 0.5 mm/s on average, and its quadrupole couplings missed 83 measured ones of various elements, three of them Sb's, by 10% in the median."}, "notes": ["The parameters are for atoms at rest. Velocities are for the γ ray of 37.13 keV. The coupling is eQVzz, for the ground level's tabulated quadrupole moment Q of −543 mb (Stone, IAEA, INDC(NDS)-0833, 2021).", "The isomer shift is against InSb, from the density at the nucleus by a straight line that is fitted to the measured shifts of 16 sites. In our tests that line put InSb itself at +0.47 mm/s, and not at zero. How well it ranks similar crystals hasn't been tested.", "Spin–orbit coupling is left out, which can move the gradients at and beside Sb. In our tests it moved some heavy elements' by next to nothing, and Bi's in Bi₂Se₃ by over half."], "structure": {"cell": {"a": 9.048, "b": 13.427, "c": 6.256, "beta": 118.12}, "sites": [["Y", "8f", 0.1127, 0.1727, 0.0781], ["Y", "8f", 0.2225, 0.433, 0.3215], ["Ru", "4e", 0, 0.0006, 0.25], ["Sb", "4e", 0, 0.6273, 0.25]], "relaxed_in": "r²SCAN", "starting_structure": "a calculated one from the Alexandria database"}, "values": {"sites": {"Sb": {"isomer_shift_mm_per_s": 1.39, "quadrupole_coupling_mm_per_s": -4.57, "Vzz_1e21_V_per_m2": 10.4, "asymmetry": 0.16, "Vzz_axis": "at 71° to its shortest bond (to Y)"}}}, "ground_state": {"method": "r²SCAN", "program": "dft", "energy_above_hull_meV_per_atom": 62, "magnetic_order": "none"}, "notes_on_the_results": {"notes": ["By Löwdin's projections, Sb's valence shell holds 1.53 s and 3.95 p electrons, of which the p orbital along the axis of Vzz holds 1.29 electrons, and the two across it 1.33 each on average. These counts move charge from anions to cations, so they compare only between sites with like neighbours, and to about 0.03 electron. In our tests an imbalance of under 0.2 electron followed the gradient poorly. In a few test crystals an s electron was worth about −19 mm/s of shift, and a p electron +1."]}, "run_times": {"this_property": ["r²SCAN single point with electric field gradients, 2 runs (12 atoms): 17 s (288 k-points) and 43 s (576 k-points) on 16 vCPUs.", "r²SCAN single point (12 atoms, 288 k-points): 33 s on 16 vCPUs (Intel Xeon).", "Together these used 25 vCPU-minutes."]}}